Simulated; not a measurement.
{"formula": "CrRuGa", "space_group": "I4mm", "property": "altermagnetism and spin splitting", "method": {"name": "r²SCAN", "program": "dft", "known_error": "Its classing of a given order agreed with a second analysis for all 137 antiferromagnets in our tests, so it is as sure as the calculated order and structure."}, "notes": ["In the calculated order, spins are opposed in all of the Cr–Cr pairs at 3.05 Å and in none at 4.32 Å. The real crystal's pattern can be another.", "The remaining notes are on the crystal's structure and ground state.", "r²SCAN puts the magnetic metals Cr, Fe and Co too low in energy beside many of their compounds, so one that has been made can seem unstable, most of all where that element is among its competing phases.", "r²SCAN can give a metal moments that are too large, or that the real one lacks, and can choose the wrong order.", "r²SCAN's large moments on Cr made several metals' volumes over 5% too large in our tests."], "values": {"is_altermagnet": false, "largest_spin_moment_within_a_sphere_μB": 2.69}, "structure": {"cell": {"a": 3.052, "c": 8.742}, "sites": [["Cr", "2a", 0, 0, 0], ["Ru", "2a", 0, 0, 0.3328], ["Ga", "2a", 0, 0, 0.6719]], "relaxed_in": "r²SCAN", "starting_structure": "a calculated one from the Alexandria database"}, "ground_state": {"method": "r²SCAN", "program": "dft", "energy_above_hull_meV_per_atom": 72, "magnetic_order": "antiferromagnetic"}, "notes_on_the_results": {"notes": ["It isn't an altermagnet, since a translation takes one spin's atoms to the other's, which makes the two spins' bands the same at every k-point. None of the orders that were searched is one."]}}